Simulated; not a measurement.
{"formula": "Pt7Ga2Sn", "space_group": "I4/mmm", "property": "plasma frequency and Fermi velocity", "method": {"name": "r²SCAN", "program": "The DFT code and BoltzTraP2 26.3.1", "known_error": "In our tests on 28 metals, its plasma frequencies missed the measured ones by 13% in the median and were mostly too high, most of all in the magnets Fe and FeSn, at 1.7 and 2.6 times the measured."}, "notes": ["BoltzTraP2 interpolated the bands from 2044 irreducible k-points. The sums over the Fermi surface are at 300 K, without spin–orbit coupling. The plasma frequency is Drude's, unscreened. All electrons are taken to have one mean free path λ, which isn't calculated. Correlations that make electrons heavier are left out."], "structure": {"cell": {"a": 4.062, "c": 19.839}, "sites": [["Pt", "2a", 0, 0, 0], ["Pt", "4d", 0, 0.5, 0.25], ["Pt", "8g", 0, 0.5, 0.0996], ["Ga", "4e", 0, 0, 0.1757], ["Sn", "2b", 0, 0, 0.5]], "relaxed_in": "r²SCAN", "starting_structure": "a calculated one from the Alexandria database"}, "values": {"plasma_frequency_eV": 3.43, "rms_fermi_velocity_1e5_m_per_s": 5.37, "resistivity_times_mean_free_path_1e-16_ohm_m2": 24.7, "lowest_plasma_frequency_eV": 2.74, "highest_plasma_frequency_eV": 3.73, "resistivity_times_mean_free_path_along_best_axis_1e-16_ohm_m2": 21.1, "resistivity_times_mean_free_path_along_worst_axis_1e-16_ohm_m2": 37.7}, "ground_state": {"method": "r²SCAN", "program": "dft", "energy_above_hull_meV_per_atom": 42, "magnetic_order": "none"}, "notes_on_the_results": {"notes": ["The plasma frequency is 3.73 eV in the ab plane and 2.74 along c, with a root mean square of 3.43. On their own k-mesh, these sums have 0.26 states per eV and atom at the Fermi level.", "The resistivity times λ is 21.1 × 10⁻¹⁶ Ω m² in the ab plane and 37.7 along c, with a harmonic mean of 24.7."]}, "run_times": {"this_property": ["r²SCAN single point with band energies (10 atoms, 256 k-points, bands at 60 k-points): 16 s on 4 vCPUs (AMD EPYC).", "r²SCAN single point with band energies, 9 runs (10 atoms, 256 k-points): from 12 s (bands at 302 k-points) to 26 s (bands at 918 k-points) on 16 vCPUs (AMD EPYC), summing to 2.8 min.", "BoltzTraP2, band interpolation and Boltzmann transport, 5 runs (10 atoms, 8 bands): from 7 s (60 irreducible k-points) to 27 s (2,044 irreducible k-points) on 4 vCPUs (Intel Xeon), summing to 61 s.", "Together these used 50 vCPU-minutes."]}}